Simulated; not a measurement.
{"formula": "W2Rh3Pt3", "space_group": "Pm", "property": "Bader charges", "method": {"name": "r²SCAN, with Bader's analysis of the density", "program": "our DFT code", "known_error": "In our tests on over 100 crystals, our DFT code's and VASP's mean charges of an element differed by 0.01 e in the median, and by about 0.3 e at most, in perchlorates, where our DFT code's match a calculation with all the electrons."}, "notes": ["Sites are numbered by element in the order of the structure's list, and are given only where an element's atoms differ by 0.05 e or more.", "A Bader charge is not an oxidation state: in a salt it's usually smaller, and in an alloy it also counts how the atoms share the space.", "Our own script averages the atoms' charges, and gives any maximum of the density on a bond between two like atoms of a non-metal or metalloid to those atoms.", "Electrons between the atoms, as in an electride, count as an atom's unless the density has a maximum there.", "The values leave out spin–orbit coupling."], "values": {"mean_charges_e": {"W": 1.27, "Rh": -0.23, "Pt": -0.62}, "charges_of_unlike_sites_e": {"Pt1": -0.64, "Pt2": -0.57, "Pt3": -0.63}, "mean_basin_volumes_Å3": {"W": 12.8, "Rh": 14.2, "Pt": 16.3}}, "structure": {"cell": {"a": 5.486, "b": 4.447, "c": 5.518, "beta": 119.49}, "sites": [["W", "1a", 0, 0, 0], ["W", "1b", 0.3309, 0.5, 0.6811], ["Rh", "1a", 0.004, 0, 0.5106], ["Rh", "1a", 0.4984, 0, 1], ["Rh", "1b", 0.8405, 0.5, 0.6824], ["Pt", "1a", 0.5011, 0, 0.5131], ["Pt", "1b", 0.3295, 0.5, 0.1742], ["Pt", "1b", 0.8371, 0.5, 0.1776]], "relaxed_in": "r²SCAN", "starting_structure": "a calculated one from the Open Quantum Materials Database"}, "ground_state": {"method": "r²SCAN", "program": "our DFT code", "energy_above_hull_meV_per_atom": 37, "magnetic_order": "none"}, "run_times": {"this_property": ["Our DFT code, r²SCAN single point with Bader charges (8 atoms, 756 k-points): 24 s on 16 vCPUs (AMD EPYC)."]}}